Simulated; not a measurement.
{"series": "Guests making the same hops into vacancies of amorphous Ni₆₀Nb₄₀, in which only the guest changes", "guest": "Ir", "host": "amorphous Ni₆₀Nb₄₀", "what": "One Ir atom on a site of Nb or Ni, hopping into a vacancy of that site's element beside it. A real glass needn't diffuse by vacancies, which can close up, above all when it's warm.", "method": "Plane-wave PAW DFT in our DFT code, in neutral cells at the host's own lattice, with a Gaussian smearing of 0.1 eV and no vibrational terms. r²SCAN relaxed the atoms to about 0.025 eV/Å, and ran climbing-image elastic bands to 0.06, at the one k-point (¼, ¼, ¼) and without the program's default test that a top has only one unstable direction. Its energies are single points with a search for lower electronic states, on a shifted 2×2×2 mesh, with a smooth cutoff centred on 570 eV, and are extrapolated to no smearing. PBEsol and RPBE have the same structures, scaled to the host's volume in that functional, with no relaxation or search of their own, so a very low barrier can come out negative. They start from r²SCAN's state, or for a foreign guest from V to Ni afresh, with a moment on it.", "search": "The learned potential PET-MAD-S 1.6 tried 96 random vacancies, each with up to three of its nearest like atoms. 64 stayed open at both ends of a hop with a barrier, and each took its easiest such hop. r²SCAN ran 12 of them for the host's own atom, and these are among those that it confirmed. So they aren't a fair sample of all its sites, and probably favour that atom over a guest. A guest starts from that atom's band. The potential also relaxed three bowed paths for it, and r²SCAN ran the lowest that went another way, if that was about as low. Other neighbours' hops, and the vacancy's way back round the guest, weren't tried.", "definitions": "The substitution energy is that of exchanging a host atom for the guest, with both elements as reservoirs. It and the binding count from any lower state to which the host relaxed once its atom was put back (host_settled_by_eV). A vacancy's formation energy is against its own element too. The binding is positive where the guest makes the vacancy cheaper to form. The barrier is the path's top over its start. The activation over the host's own atom is the guest's barrier, less that atom's on the same hop and less the binding. An element's reference is its crystal, relaxed in each functional: face-centred cubic Ir; body-centred cubic Nb; face-centred cubic Ni (μB an atom: 0.7 in r²SCAN, 0.6 in PBEsol, 0.7 in RPBE). A rate is (kT/h) exp(−barrier/kT), with that prefactor assumed, for a guest that is already at the start. It ignores the hop back, and so is no rate of diffusion. Neighbours lie within 0.45 Å of the sum of the two covalent radii. Charges and volumes are Bader's, and are null where the program warned of unstable basins at or beside the guest, and for Be, whose charges proved erratic. Moments are Hirshfeld's, and in a host that is otherwise no magnet a small one on the cell alone may be an artefact. atoms_near lists those within 3.6 Å of the guest, by their x, y and z from it in Å. band is at the one k-point, and gives each image's distance of the guest from its start in Å, and its energy in eV. Of the other bands, an unfinished one was usually stopped as too high, so its top is no saddle, and one to no well ends under 0.05 eV below its top. band's_warnings are the program's own codes. estimated_change_at_a_relaxed_volume_eV comes from the pressures and the bulk modulus, and isn't included in any value.", "lab_check": "This missed its check. In 14 cases in glasses of metals alone, changes between guests in the main method's mean activation over the host's own atom were set against those in measured activation energies of diffusion (Hahn et al., 1987; Dörner and Mehrer, 1991; Sharma et al., 1994; Faupel et al., 2003). They were off by a mean of 0.28 eV, or 99% of their measured size, and 3 of the 6 over 0.3 eV had the right sign. No barrier, binding, substitution energy or vacancy's energy was checked by itself.", "known_errors": "Sites differ, and one guest's barriers in one host scatter by a median 60% of their mean. A missed path leaves a barrier too high. Twice as many bowed paths from another seed moved 48 barriers by a mean of 0.000 eV (0.0% of their mean size). Going from the one k-point to the mesh moved 1309 barriers of voids and vacancies by a mean of 0.05 eV (5% of their mean size), and a 3×3×3 mesh then moved 16 voids' barriers by a mean of 0.02 eV (1% of their mean size). VASP's r²SCAN, on the same structures, differed from 23 barriers by a mean of 0.005 eV (0.5% of their mean size). The test of a top's order left 13 voids' barriers unchanged, 12 of them in metallic glasses. Three more, in trial cells of nitrides, gave no comparison, as the repeat found a lower start. No larger cell was tried.", "the_host": {"cells": "3 periodic cells with no surface, chosen from four or five for a low energy and no strong Bragg peak, though so small a cell can be partly ordered or demixed. Learned potentials quenched them from the melt (NEP89, under 1 GPa, at about 1, 2 and 6 K/ps). The learned PET-MAD-S 1.6 annealed each briefly and kept whichever of 580 or more local disturbances, swaps of unlike atoms among them, lowered it, and r²SCAN relaxed it to about zero stress. Such a glass can still settle further, and a deposited film can be more porous, less pure or crystalline.", "atoms_in_a_cell": {"Nb": 40, "Ni": 60}, "in_r²SCAN_without_spin": {"density_g_cm3": 8.9, "one_cell's_rough_bulk_modulus_GPa": 210, "states_at_the_Fermi_level_per_eV_and_atom": 0.9, "mean_Bader_charges_e": {"Nb": 0.94, "Ni": -0.62}}}, "over_the_hops": {"on_Nb_sites": {"substitution_energy_eV": {"count": 2, "mean": {"r²SCAN": -0.53, "PBEsol": -0.42, "RPBE": -0.43}, "r²SCAN's_range": [-0.79, -0.27], "r²SCAN's_standard_error": 0.26, "methods'_agreement_beyond_0.05_eV": {"on_each_member's_sign": {"agree": 2, "disagree": 0}, "on_each_pair's_order": {"agree": 1, "disagree": 0}}}, "binding_to_the_vacancy_eV": null, "barrier_eV": null, "activation_over_the_host's_own_atom_eV": null}, "on_Ni_sites": {"substitution_energy_eV": {"count": 2, "mean": {"r²SCAN": -0.53, "PBEsol": -0.3, "RPBE": -0.42}, "r²SCAN's_range": [-0.6, -0.45], "r²SCAN's_standard_error": 0.08, "methods'_agreement_beyond_0.05_eV": {"on_each_member's_sign": {"agree": 2, "disagree": 0}, "on_each_pair's_order": {"agree": 1, "disagree": 0}}}, "binding_to_the_vacancy_eV": {"count": 2, "mean": {"r²SCAN": 0.16, "PBEsol": 0.14, "RPBE": 0.14}, "r²SCAN's_range": [0.03, 0.29], "r²SCAN's_standard_error": 0.13, "methods'_agreement_beyond_0.05_eV": {"on_each_member's_sign": {"agree": 1, "disagree": 0, "too_close_to_tell": 1}, "on_each_pair's_order": {"agree": 1, "disagree": 0}}}, "barrier_eV": {"count": 2, "mean": {"r²SCAN": 0.47, "PBEsol": 0.42, "RPBE": 0.36}, "r²SCAN's_range": [0.43, 0.52], "r²SCAN's_standard_error": 0.04, "methods'_agreement_beyond_0.05_eV": {"on_each_member's_sign": {"agree": 2, "disagree": 0}, "on_each_pair's_order": {"agree": 1, "disagree": 0}}}, "activation_over_the_host's_own_atom_eV": {"count": 2, "mean": {"r²SCAN": -0.02, "PBEsol": -0.02, "RPBE": -0.01}, "r²SCAN's_range": [-0.13, 0.1], "r²SCAN's_standard_error": 0.12, "methods'_agreement_beyond_0.05_eV": {"on_each_member's_sign": {"agree": 1, "disagree": 0, "too_close_to_tell": 1}, "on_each_pair's_order": {"agree": 1, "disagree": 0}}}}}, "hops": [{"hop": 1, "cell": 1, "between_sites_of": "Nb", "no_barrier": "Beside this guest, a host atom (Ni) moved into the vacancy, so the guest doesn't make this hop.", "no_binding": "The vacancy didn't stay open beside this guest.", "substitution_energy_eV": {"r²SCAN": -0.79, "PBEsol": -0.69, "RPBE": -0.67}, "barrier_of_the_host's_own_atom_eV": {"r²SCAN": 0.83, "PBEsol": 0.89, "RPBE": 0.91}, "vacancy's_formation_energy_with_no_guest_eV": {"r²SCAN": 2.83, "PBEsol": 2.92, "RPBE": 2.54}, "in_r²SCAN": {"with_no_vacancy": {"distance_from_the_site_Å": 0.1, "neighbours": {"Nb": {"count": 8, "shortest_Å": 2.77, "mean_Å": 2.94}, "Ni": {"count": 7, "shortest_Å": 2.69, "mean_Å": 2.88}}, "charge_e": -1.29, "volume_Å³": 20.9, "moment_μB": 0.0}, "at_the_start": {"neighbours": {"Nb": {"count": 6, "shortest_Å": 2.66, "mean_Å": 2.8}, "Ni": {"count": 6, "shortest_Å": 2.72, "mean_Å": 2.85}}, "charge_e": -1.26, "volume_Å³": 20.9, "moment_μB": 0.0, "atoms_near": "Nb 0.69 0.86 -2.43; Nb -2.65 -0.46 -0.15; Ni 2.32 -0.60 1.28; Nb 0.05 -2.12 1.71; Nb -1.46 2.04 1.08; Ni -1.61 1.76 -1.39; Ni -1.38 -0.57 -2.41; Ni -1.61 -0.24 2.41; Nb 1.62 1.96 1.45; Ni 0.61 0.23 2.86; Ni 1.67 -2.42 -0.32; Nb -1.03 -2.75 -0.95; Ni 2.86 -0.24 -1.30; Ni 0.75 -1.83 -2.45"}}}, {"hop": 2, "cell": 1, "between_sites_of": "Nb", "no_barrier": "Beside this guest, a host atom (Ni) moved into the vacancy, so the guest doesn't make this hop.", "no_binding": "The vacancy didn't stay open beside this guest.", "substitution_energy_eV": {"r²SCAN": -0.27, "PBEsol": -0.15, "RPBE": -0.18}, "barrier_of_the_host's_own_atom_eV": {"r²SCAN": 0.77, "PBEsol": 0.83, "RPBE": 0.78}, "vacancy's_formation_energy_with_no_guest_eV": {"r²SCAN": 2.2, "PBEsol": 2.27, "RPBE": 2.02}, "in_r²SCAN": {"with_no_vacancy": {"distance_from_the_site_Å": 0.1, "neighbours": {"Nb": {"count": 5, "shortest_Å": 2.62, "mean_Å": 2.88}, "Ni": {"count": 8, "shortest_Å": 2.53, "mean_Å": 2.69}}, "charge_e": -0.97, "volume_Å³": 19.0, "moment_μB": 0.0}, "at_the_start": {"neighbours": {"Nb": {"count": 4, "shortest_Å": 2.6, "mean_Å": 2.82}, "Ni": {"count": 9, "shortest_Å": 2.5, "mean_Å": 2.72}}, "charge_e": -0.93, "volume_Å³": 19.1, "moment_μB": 0.0, "atoms_near": "Ni 1.84 -0.18 -1.68; Ni 0.33 -2.26 -1.07; Ni -1.30 2.22 0.18; Nb -2.45 -0.28 0.82; Ni 1.17 2.40 0.30; Nb -0.15 1.43 2.29; Ni -0.29 -0.49 -2.70; Ni -2.07 0.81 -1.70; Ni -0.70 -1.18 2.48; Ni -2.01 -1.66 -1.22; Nb 0.33 2.01 -2.07; Ni 1.60 -0.56 2.42; Nb 2.98 0.31 0.59; Ni 2.31 -2.08 0.03"}}}, {"hop": 3, "cell": 2, "between_sites_of": "Ni", "barrier_eV": {"r²SCAN": 0.52, "PBEsol": 0.48, "RPBE": 0.46}, "end_over_start_eV": {"r²SCAN": -0.65, "PBEsol": -0.74, "RPBE": -0.59}, "substitution_energy_eV": {"r²SCAN": -0.6, "PBEsol": -0.36, "RPBE": -0.5}, "binding_to_the_vacancy_eV": {"r²SCAN": 0.29, "PBEsol": 0.25, "RPBE": 0.24}, "activation_over_the_host's_own_atom_eV": {"r²SCAN": -0.13, "PBEsol": -0.13, "RPBE": -0.07}, "barrier_of_the_host's_own_atom_eV": {"r²SCAN": 0.36, "PBEsol": 0.36, "RPBE": 0.3}, "vacancy's_formation_energy_with_no_guest_eV": {"r²SCAN": 2.02, "PBEsol": 2.16, "RPBE": 1.91}, "log10_of_the_hop's_rate_per_s": {"100 °C": {"r²SCAN": 5.9, "PBEsol": 6.5, "RPBE": 6.6, "spread": 0.7}, "400 °C": {"r²SCAN": 9.3, "PBEsol": 9.6, "RPBE": 9.7, "spread": 0.4}}, "in_r²SCAN": {"with_no_vacancy": {"distance_from_the_site_Å": 0.1, "neighbours": {"Nb": {"count": 6, "shortest_Å": 2.47, "mean_Å": 2.79}, "Ni": {"count": 6, "shortest_Å": 2.45, "mean_Å": 2.65}}, "charge_e": -1.32, "volume_Å³": 19.2, "moment_μB": 0.0}, "at_the_start": {"neighbours": {"Nb": {"count": 6, "shortest_Å": 2.52, "mean_Å": 2.81}, "Ni": {"count": 4, "shortest_Å": 2.39, "mean_Å": 2.61}}, "charge_e": -1.31, "volume_Å³": 21.0, "moment_μB": 0.0, "atoms_near": "Ni 1.89 0.65 1.31; Nb -2.24 0.87 0.74; Nb -1.24 -2.19 -0.21; Ni -1.27 1.45 -1.77; Nb 0.60 -0.73 -2.48; Ni 2.42 0.51 -1.02; Ni 0.89 2.31 -1.21; Nb -0.26 -1.26 2.44; Nb 0.35 2.75 1.10; Ni -0.26 1.24 2.83; Nb -2.23 -0.60 -2.51"}, "at_the_top": {"neighbours": {"Nb": {"count": 5, "shortest_Å": 2.47, "mean_Å": 2.81}, "Ni": {"count": 4, "shortest_Å": 2.39, "mean_Å": 2.67}}, "charge_e": -1.21, "volume_Å³": 21.1, "moment_μB": 0.0, "atoms_near": "Ni 1.31 1.49 1.35; Nb -1.83 -1.64 -0.17; Nb 0.17 -0.17 -2.57; Ni 2.08 1.19 -0.97; Ni -1.27 1.76 -1.60; Nb -0.76 -0.65 2.51; Nb -2.36 1.40 0.70; Ni 0.44 -2.62 -1.44; Ni 2.94 -0.48 1.02; Ni 0.58 3.00 -1.00; Ni -0.02 -3.32 0.86; Nb 2.78 -1.15 -1.71; Ni -0.72 1.92 2.90"}, "moving_most_across_the_top": "the guest", "at_the_end": {"neighbours": {"Nb": {"count": 5, "shortest_Å": 2.61, "mean_Å": 2.76}, "Ni": {"count": 6, "shortest_Å": 2.48, "mean_Å": 2.61}}, "charge_e": -1.23, "volume_Å³": 20.0, "moment_μB": 0.0}, "jump_Å": 1.9, "neighbours_left_behind": 5, "other_atoms_that_moved_over_1_Å": [], "band": [[0.0, 0.0], [0.3, 0.17], [0.8, 0.54], [1.2, 0.31], [1.7, -0.29], [1.9, -0.5], [1.9, -0.55]], "moved_with_spin": false, "rise_in_the_cell's_pressure_from_start_to_top_GPa": -0.26, "estimated_change_at_a_relaxed_volume_eV": {"barrier": 0.0}}}, {"hop": 4, "cell": 3, "between_sites_of": "Ni", "barrier_eV": {"r²SCAN": 0.43, "PBEsol": 0.37, "RPBE": 0.27}, "end_over_start_eV": {"r²SCAN": -0.52, "PBEsol": -0.53, "RPBE": -0.44}, "substitution_energy_eV": {"r²SCAN": -0.45, "PBEsol": -0.24, "RPBE": -0.34}, "binding_to_the_vacancy_eV": {"r²SCAN": 0.03, "PBEsol": 0.03, "RPBE": 0.04}, "activation_over_the_host's_own_atom_eV": {"r²SCAN": 0.1, "PBEsol": 0.09, "RPBE": 0.05}, "barrier_of_the_host's_own_atom_eV": {"r²SCAN": 0.3, "PBEsol": 0.25, "RPBE": 0.17}, "vacancy's_formation_energy_with_no_guest_eV": {"r²SCAN": 1.45, "PBEsol": 1.59, "RPBE": 1.39}, "log10_of_the_hop's_rate_per_s": {"100 °C": {"r²SCAN": 7.1, "PBEsol": 7.9, "RPBE": 9.3, "spread": 2.2}, "400 °C": {"r²SCAN": 9.9, "PBEsol": 10.4, "RPBE": 11.2, "spread": 1.3}}, "in_r²SCAN": {"with_no_vacancy": {"distance_from_the_site_Å": 0.1, "neighbours": {"Nb": {"count": 7, "shortest_Å": 2.5, "mean_Å": 2.8}, "Ni": {"count": 4, "shortest_Å": 2.43, "mean_Å": 2.58}}, "charge_e": -1.42, "volume_Å³": 20.0, "moment_μB": 0.0}, "at_the_start": {"neighbours": {"Nb": {"count": 7, "shortest_Å": 2.49, "mean_Å": 2.78}, "Ni": {"count": 3, "shortest_Å": 2.42, "mean_Å": 2.57}}, "charge_e": -1.49, "volume_Å³": 21.2, "moment_μB": 0.0, "atoms_near": "Ni -0.85 -0.65 2.17; Nb -0.06 -1.91 -1.60; Ni 2.18 -0.67 -1.09; Nb -0.38 1.97 -1.61; Nb 1.75 -0.71 1.93; Nb -0.04 1.84 2.01; Ni -2.34 0.37 -1.40; Nb 2.19 1.74 -0.16; Nb -2.49 -1.33 0.40; Nb -0.27 -3.05 1.17; Ni -1.09 -0.50 -3.37"}, "at_the_top": {"neighbours": {"Nb": {"count": 7, "shortest_Å": 2.52, "mean_Å": 2.84}, "Ni": {"count": 3, "shortest_Å": 2.45, "mean_Å": 2.66}}, "charge_e": -1.39, "volume_Å³": 21.3, "moment_μB": 0.0, "atoms_near": "Ni -0.18 -1.35 2.04; Ni -1.85 -0.22 -1.68; Nb 0.32 1.29 -2.14; Nb 0.69 1.30 2.04; Nb 0.49 -2.27 -1.42; Nb -1.95 -1.95 0.23; Nb 2.19 -1.24 1.45; Nb 2.71 1.19 -0.46; Ni -1.77 2.24 -0.92; Ni 2.72 -1.13 -1.35; Ni 1.05 3.12 0.08; Nb -2.20 0.22 2.63; Ni -3.54 0.04 0.24"}, "moving_most_across_the_top": "the guest", "at_the_end": {"neighbours": {"Nb": {"count": 4, "shortest_Å": 2.54, "mean_Å": 2.64}, "Ni": {"count": 6, "shortest_Å": 2.43, "mean_Å": 2.53}}, "charge_e": -1.14, "volume_Å³": 18.9, "moment_μB": 0.0, "cell's_moment_μB": 2.0}, "jump_Å": 2.43, "neighbours_left_behind": 5, "other_atoms_that_moved_over_1_Å": [], "band": [[0.0, 0.0], [0.3, 0.16], [0.9, 0.43], [1.5, 0.08], [2.0, -0.35], [2.3, -0.52], [2.4, -0.55]], "moved_with_spin": false, "rise_in_the_cell's_pressure_from_start_to_top_GPa": -0.05, "estimated_change_at_a_relaxed_volume_eV": {"barrier": 0.0}}}], "run_times": ["r²SCAN relaxations and elastic bands in our DFT code, for a hop into a vacancy, 7 runs (99 atoms): 23 to 82 s each on one H200.", "searches for lower electronic states, and single points in r²SCAN, PBEsol and RPBE, in our DFT code, 11 runs (99 to 100 atoms): 1,462 to 6,297 s each on 16 vCPUs (AMD EPYC, Intel Xeon).", "a search for paths on the learned potential PET-MAD-S 1.6, 4 runs (99 atoms): 652 to 904 s each on 4 vCPUs (AMD EPYC).", "searches for lower electronic states, and single points in r²SCAN, PBEsol and RPBE, in our DFT code, 4 runs (99 atoms): 123 to 155 s each on one H200.", "r²SCAN relaxations in our DFT code, of a guest on the host's site, 4 runs (100 atoms): 232 to 236 s each on 8 vCPUs (AMD EPYC).", "r²SCAN relaxations and elastic bands in our DFT code, for a hop into a vacancy (99 atoms): 292 s on 16 vCPUs (AMD EPYC).", "r²SCAN relaxation of an element's crystal in our DFT code, 3 runs (1 atoms): 9 to 24 s each on 8 vCPUs (AMD EPYC).", "PBEsol relaxation of an element's crystal in our DFT code, 3 runs (1 atoms): 7 to 13 s each on 8 vCPUs (AMD EPYC, Intel Xeon).", "RPBE relaxation of an element's crystal in our DFT code, 3 runs (1 atoms): 7 to 14 s each on 8 vCPUs (AMD EPYC)."]}